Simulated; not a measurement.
{"formula": "HgCdS2", "space_group": "Pna2_1", "property": "point defect", "of": {"defect": "Cd on Hg's site"}, "method": {"name": "r²SCAN+rVV10 supercell at one k-point, searched from several starting structures in PBEsol, corrected for its size, and set against HSE06's band edges", "program": "VASP 6.6.1, with our DFT code for the band edges and the permittivity, and pydefect 0.10.1 for the correction"}, "notes": ["Charges from +2 to −2 were calculated, in a supercell of 48 atoms whose images lie 9.9 Å apart. There, at one mean-value k-point, away from Γ, VASP relaxed 17 defect structures with PBEsol, and then, with r²SCAN+rVV10, the best at each charge that the defect held. A relaxation stops, often at its first step in the second functional, once it is predicted to gain under 4 meV more in the first or 8 meV in the second, and that gain is counted. One that runs out of steps may have up to 50 meV left. The size correction (after Kumagai and Oba) uses a static permittivity of 12.5 to 13.8 by axis.", "An electron that might trap itself beside it wasn't sought. Only the nearest neighbours are listed, so longer bonds may be left out.", "The remaining notes are on the crystal's structure and ground state.", "Without spin–orbit coupling, a narrow gap in r²SCAN+rVV10 of a compound of Sb, Te, Hg or Tl can be too wide as well as too narrow."], "structure": {"cell": {"a": 7.2, "b": 8.304, "c": 6.777}, "sites": [["Hg", "4a", 0.0834, 0.1245, 0], ["Cd", "4a", 0.0838, 0.6245, 0.0002], ["S", "4a", 0.0821, 0.6237, 0.6261], ["S", "4a", 0.0844, 0.1269, 0.6224]], "relaxed_in": "r²SCAN+rVV10", "starting_structure": "a calculated one from the Alexandria database"}, "values": {"host_band_gap_eV": 1.32, "stable_charges": [0], "transition_levels": [], "formation_energy_with_fermi_level_at_valence_band_top_eV": {"+2": 0.61, "0": -0.1}, "formation_energy_with_fermi_level_in_mid_gap_eV": -0.1, "growth_for_these_energies": {"favours_the_defect": "most", "chemical_potentials_from_elements_at_0_K_eV": {"Cd": -1.57, "Hg": -0.48}, "in_equilibrium_with": ["the phases into which the crystal would decompose, in its place", "solid CdS from the Materials Project", "solid HgS from the Materials Project"]}}, "ground_state": {"method": "r²SCAN+rVV10", "program": "our DFT code", "energy_above_hull_meV_per_atom": 25, "magnetic_order": "none"}, "notes_on_the_results": {"notes": ["Aligned by the mean electrostatic potential, HSE06's valence-band top lies 0.35 eV below r²SCAN+rVV10's, and its conduction-band bottom 0.29 eV above r²SCAN+rVV10's, whose gap is 0.69 eV with the supercell's settings. These values leave out spin–orbit coupling, which narrows the ground state's gap by 0.03 eV. Unless it is said below, a deep level stays put while those edges move, so its depth changes by that edge's shift.", "The defect is neutral at every Fermi level, with no level in the gap. No positive state was found to be stable in the gap (though the crossing (+2/0) lies only 0.36 eV inside the valence band).", "At a charge of 0, it has 4 S at 2.54 Å, where Hg had 4 S at 2.55 Å.", "At a charge of +2 it or the atoms near it can rearrange, but the best such structure that was found misses being stable by 0.71 eV where it comes nearest: it has 4 S at 2.42 to 2.66 Å, where Hg had 4 S at 2.55 Å, and lies 0.7 Å off the site, and 2 S atoms have moved 1.0 to 1.1 Å off their sites, and two S have formed a bond of 2.13 Å.", "These energies put the crystal 25 meV per atom above its competing phases of other formulas, which is within the functional's error, so it is taken as level with them, which narrows the chemical potentials' range or fixes them.", "When neutral it costs about nothing, so it mixes freely with the host."], "on_the_method": {"known_error": "This sort of defect wasn't checked systematically, but donors' levels deeper than 0.1 eV were 0.4 eV from measured ones on average, and anion vacancies' 0.6 eV; formation energies were 0.5 eV off for Schottky and Frenkel pairs, nearly all in halides, and a like calculation of neutral oxygen vacancies was 0.8 eV off."}}, "run_times": {"this_property": ["Our DFT code, r²SCAN single point, 2 runs (16 atoms): 27 s (36 k-points) and 38 s (96 k-points) on 4 vCPUs (AMD EPYC).", "Our DFT code, r²SCAN single point with band energies (16 atoms, 72 k-points, bands at 93 k-points): 34 s on 16 vCPUs (AMD EPYC).", "Our DFT code, r²SCAN single point with band energies (16 atoms, 72 k-points, bands at 4 k-points): 43 s on 4 vCPUs (AMD EPYC).", "Our DFT code, HSE06 single point (16 atoms, 54 k-points): 2.0 min on 32 vCPUs (AMD EPYC).", "Our DFT code, r²SCAN single point with band energies (16 atoms, 54 k-points, bands at 4 k-points): 18 s on 4 vCPUs (AMD EPYC).", "Our DFT code, r²SCAN DFPT Γ-point phonons, permittivity and Born charges with their ground state (16 atoms, 96 k-points, further k-points of its own for the field's response): 5.4 min on 16 vCPUs (AMD EPYC).", "pydefect, finite-size charge corrections, 14 runs: 2 to 3 s each on 4 vCPUs (AMD EPYC), summing to 30 s.", "Its runs, timed or not, include those on the perfect crystal, and any on an element, but not those behind its hull of competing phases."]}}